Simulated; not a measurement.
{"formula": "Ta3SiN4", "space_group": "Pm-3m", "property": "shifts of the vibrations at Γ with pressure", "method": {"name": "harmonic modes at Γ, from force constants by perturbation theory in r²SCAN, in cells with 2% less and more volume, with the shape and atoms relaxed", "program": "The DFT code, with our own scripts for the modes and their slopes", "known_error": "In our only test on a metal, Sb, the slope was nearly twice the measured one, while in 14 insulators without moments, half of 62 measured slopes, all under 10 cm⁻¹ per GPa, were met within 0.4."}, "notes": ["A Grüneisen parameter is −d ln ν/d ln V, and a slope is that times the frequency over the bulk modulus, both at zero pressure and 0 K.", "A line whose frequency is imaginary or zero is given no shift.", "In our tests, two codes' Grüneisen parameters differed by up to 0.15 for lines above 170 cm⁻¹, and mostly by up to 0.4 for those from 90 to 150, and none under 90 was compared. For a line near 90 cm⁻¹ that pressure softens fast, they were −5.9 and −4.4.", "A negative frequency is an imaginary one.", "The k-points can move a metal's low modes far: in our tests a denser mesh raised one by half in one metal, and made a large imaginary one real in another.", "The values leave out spin–orbit coupling."], "caution": "Some of these results are doubtful; see the notes after them.", "values": {"highest_mode_slope_cm-1_per_GPa": null, "highest_mode_gruneisen_parameter": null, "least_gruneisen_parameter_of_modes_from_50_cm-1": null, "modes": [{"frequency_cm-1": -438, "symmetry": "T1u", "allowed_in": "infrared", "gruneisen_parameter": null, "slope_cm-1_per_GPa": null, "kinetic_energy_and_motion": "N 82%, Si 18%"}, {"frequency_cm-1": -158, "symmetry": "T1u", "allowed_in": "infrared", "gruneisen_parameter": null, "slope_cm-1_per_GPa": null, "kinetic_energy_and_motion": "Ta 84%"}, {"frequency_cm-1": 92, "symmetry": "T2u", "allowed_in": "neither Raman nor infrared", "gruneisen_parameter": null, "slope_cm-1_per_GPa": null, "kinetic_energy_and_motion": "Ta 94%"}, {"frequency_cm-1": 133, "symmetry": "T1u", "allowed_in": "infrared", "gruneisen_parameter": null, "slope_cm-1_per_GPa": null, "kinetic_energy_and_motion": "Si 75%, N 17%"}, {"frequency_cm-1": 429, "symmetry": "T1u", "allowed_in": "infrared", "gruneisen_parameter": null, "slope_cm-1_per_GPa": null, "kinetic_energy_and_motion": "N 91%; stretches Ta–N"}, {"frequency_cm-1": 441, "symmetry": "T2u", "allowed_in": "neither Raman nor infrared", "gruneisen_parameter": null, "slope_cm-1_per_GPa": null, "kinetic_energy_and_motion": "N 94%; stretches Ta–N"}, {"frequency_cm-1": 462, "symmetry": "T1u", "allowed_in": "infrared", "gruneisen_parameter": null, "slope_cm-1_per_GPa": null, "kinetic_energy_and_motion": "N 88%; stretches Ta–N"}], "bulk_modulus_GPa": 291}, "structure": {"cell": {"a": 4.391}, "sites": [["Ta", "3c", 0, 0.5, 0.5], ["Si", "1a", 0, 0, 0], ["N", "1b", 0.5, 0.5, 0.5], ["N", "3d", 0.5, 0, 0]], "relaxed_in": "r²SCAN", "starting_structure": "an ordered model of a disordered alloy, made by putting other elements into a structure from the Materials Project or the Crystallography Open Database and relaxing it with the learned potential PET-OMat"}, "ground_state": {"method": "r²SCAN", "program": "dft", "energy_above_hull_meV_per_atom": 782, "magnetic_order": "none"}, "notes_on_the_results": {"notes": ["If it's really a metal, free electrons largely hide the infrared lines.", "An imaginary frequency means that in r²SCAN the crystal would distort along that vibration. Moving the atoms along the vibration at 438i cm⁻¹ would lower the space group to P4mm, R3m or Amm2, or further, depending on how its components are combined.", "No shift counts as a value, since the structure is unstable as calculated.", "Its harmonic spectrum, by frozen waves, has a mode of 618i cm⁻¹ at R, so the crystal may distort at 0 K, and all of this is for the undistorted structure."]}, "run_times": {"this_property": ["r²SCAN relaxation in a fixed cell, 2 runs (8 atoms, 11×11×11 k-mesh, 1 step): 7 to 9 s each on 4 vCPUs (AMD EPYC).", "r²SCAN relaxation in a fixed cell (8 atoms, 11×11×11 k-mesh, 1 step): 5 s on 16 vCPUs (AMD EPYC).", "r²SCAN DFPT Γ-point phonons with their ground state, 3 runs (8 atoms, 11×11×11 k-mesh): 2.0 to 2.9 min each on 16 vCPUs (AMD EPYC), summing to 7.5 min.", "Together these used 2.0 vCPU-hours."]}}